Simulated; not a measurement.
{"formula": "V8Co", "space_group": "I4/mmm", "property": "magnetic moments under pressure", "method": {"name": "r²SCAN, from cells of slightly less and more volume with the shape and atoms relaxed, at 0 K", "program": "dft", "known_error": "In our tests of r²SCAN on three strongly magnetic metals, the net moment's fall with pressure was within 12% of the measured one in two of them, but three times too small in YFe₂, and in 29 crystals whose d ln m/d ln V was 1 or more, another meta-GGA found no magnetic order in half, and typically differed by a factor of two in the rest."}, "notes": ["The remaining notes are on the crystal's structure and ground state.", "r²SCAN puts the magnetic metals Cr, Fe and Co too low in energy beside many of their compounds, so one that has been made can seem unstable, most of all where that element is among its competing phases.", "r²SCAN can give a metal moments that are too large, or that the real one lacks, and can choose the wrong order."], "caution": "Some of these results are doubtful; see the notes after them.", "values": {"log_moment_slope_with_log_volume": null, "hydrostatic_bulk_modulus_GPa": null}, "structure": {"cell": {"a": 8.797, "c": 2.989}, "sites": [["V", "8h", 0.3349, 0.3349, 0], ["V", "8i", 0.3315, 0, 0], ["Co", "2a", 0, 0, 0]], "relaxed_in": "r²SCAN", "starting_structure": "a calculated one from the Alexandria database"}, "ground_state": {"method": "r²SCAN", "program": "dft", "energy_above_hull_meV_per_atom": 4, "magnetic_order": "ferrimagnetic"}, "notes_on_the_results": {"notes": ["Under pressure the cell's shape doesn't follow smoothly, so the numbers that follow may be far off, and don't count as results. With 2% less and more volume (steps of 0.02 in ln V), and the shape and atoms relaxed, in the same magnetic order, the pressure changes by +3.94 and −3.51 GPa, which is a bulk modulus of 186 GPa. Each 1% of volume changes a by 0.37% and c by 0.25%. The integral of the spin density's size, which is 0.30 μB per atom, changes by −16.49% when squeezed and by +21.64% when stretched, so d ln m/d ln V is 9.53. The net moment changes by −0.238 and +0.368 μB per formula unit."]}, "run_times": {"this_property": ["r²SCAN relaxation in a fixed cell, 7 runs (9 atoms, 768 k-points, spin-polarised): from 8 s (1 step) to 43 s (3 steps) on 16 vCPUs, summing to 2.9 min."]}}